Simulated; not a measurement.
{"material": "amorphous Fe₅₈B₃₅W₇", "nominal_atomic_percent": {"B": 35.0, "Fe": 58.0, "W": 7.0}, "how_its_cells_were_made": "The learned potential PET-OMat-S 1.0 cooled 4 melts of about 100 atoms (starting temperature 2500 to 2600 K) at 68 to 73 K/ps, with its pressure corrected to DFT's, to 45% of their starting temperature, and then to 300 K in a few ps. VASP, in r²SCAN at one k-point, with collinear spin from a ferromagnetic start, then relaxed each glass's atoms and volume at 0 K. So fast a quench leaves more disorder than a real glass has, and the composition may really crystallise or unmix.", "cell": "Number 3 of 4. One cell's values scatter about the glass's.", "atoms_in_the_cell": {"B": 34, "Fe": 57, "W": 7}, "structure": {"method": "A learned potential's quench, relaxed in r²SCAN by VASP.", "cubic_cell_side_angstrom": 9.872, "positions_angstrom": {"B": [[1.38, 9.26, 5.28], [4.12, 5.49, 1.23], [9.54, 2.82, 4.16], [7.05, 2.24, 5.24], [0.36, 4.26, 1.84], [0.4, 0.21, 6.4], [0.93, 4.22, 7.49], [1.81, 5.4, 4.75], [0.51, 1.58, 9.82], [9.69, 5.75, 1.13], [6.67, 1.39, 1.98], [1.87, 8.56, 0.05], [6.2, 7.91, 3.5], [8.84, 7.64, 8.43], [6.28, 9.39, 7.23], [6.91, 0.45, 8.83], [1.04, 9.01, 3.44], [4.15, 9.08, 2.17], [2.36, 1.88, 2.74], [2.81, 1.62, 6.07], [9.57, 0.06, 2.77], [3.36, 6.3, 7.9], [3.58, 9.1, 0.53], [6.44, 4.22, 9.83], [5.59, 3.74, 8.26], [4.43, 4.26, 4.25], [9.28, 3.4, 7.32], [7.54, 8.12, 1.0], [7.6, 7.76, 4.47], [3.06, 0.71, 7.51], [5.49, 1.63, 5.13], [4.28, 4.68, 7.54], [3.52, 8.4, 5.49], [4.92, 8.08, 9.66]], "Fe": [[1.55, 3.74, 3.43], [9.1, 5.61, 7.44], [7.85, 4.04, 5.67], [0.11, 2.19, 2.1], [6.26, 5.72, 7.13], [0.21, 7.98, 6.8], [8.4, 9.72, 7.44], [5.2, 5.89, 9.31], [8.42, 0.52, 0.85], [3.97, 2.48, 7.85], [9.71, 8.07, 1.26], [8.13, 1.52, 3.51], [2.08, 2.76, 0.76], [4.92, 7.77, 7.62], [5.49, 0.28, 3.45], [0.29, 9.45, 8.96], [5.95, 9.61, 0.89], [3.2, 7.03, 9.77], [8.91, 1.78, 5.99], [7.65, 7.58, 6.62], [5.6, 7.22, 1.63], [6.87, 8.23, 8.97], [8.04, 6.7, 2.55], [6.38, 1.75, 7.23], [1.1, 1.37, 4.58], [0.73, 6.11, 2.92], [0.75, 6.81, 9.18], [1.85, 7.46, 4.66], [6.1, 2.1, 9.81], [2.37, 7.82, 2.07], [1.52, 5.98, 6.72], [5.42, 3.65, 5.96], [3.34, 5.69, 3.19], [2.96, 9.84, 3.85], [7.03, 0.11, 5.33], [2.45, 0.65, 9.4], [6.08, 2.93, 3.46], [4.26, 3.72, 0.04], [2.06, 5.26, 1.08], [2.71, 3.75, 6.04], [8.56, 1.86, 8.74], [7.61, 9.16, 2.74], [2.51, 4.59, 8.66], [5.66, 8.06, 5.48], [4.76, 0.12, 8.68], [4.47, 0.23, 6.14], [4.22, 7.78, 3.67], [7.52, 3.91, 8.16], [1.42, 0.23, 1.63], [3.82, 3.53, 2.34], [9.22, 9.09, 4.68], [7.83, 3.18, 1.24], [4.04, 1.24, 1.53], [8.59, 4.39, 3.23], [6.01, 4.81, 1.9], [3.71, 2.2, 4.35], [0.35, 4.02, 5.55]], "W": [[2.47, 8.43, 7.49], [6.29, 5.79, 4.3], [0.04, 3.96, 9.53], [7.88, 6.04, 9.85], [9.25, 6.32, 4.95], [3.92, 6.07, 5.72], [1.18, 1.99, 7.61]]}}, "density": {"method": "The volume that VASP's r²SCAN gave after the learned potential's quench.", "known_error": "Against 31 measured amorphous metals it was 3% high on average, and its root-mean-square error in a change was 9%.", "g_per_cm3": 8.35}}